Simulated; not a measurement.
{"film": "amorphous InGaZnO₄ of low density (4.75 g/cm³)", "defect": "an oxygen vacancy", "series": "Oxygen vacancies in amorphous InGaZnO₄ of low density (4.75 g/cm³), from site to site", "method": "Plane-wave PAW DFT in our DFT code, at the one k-point (¼, ¼, ¼) and at the film's own fixed lattice. r²SCAN found the structures, with the middle of a smooth cutoff at 330 eV in the searches and then at 540 eV. HSE06, DD-PBE0 and HISS are single points at those structures, at 510 eV. DD-PBE0 has 1/ε∞ = 0.337 of exact exchange, by the film's calculated ε∞, and HISS is a double range-separated hybrid. An even number of electrons was relaxed without spin, and then tested for a lower magnetic state in r²SCAN, but in the hybrids only at saddles with a narrow gap. \"HSE06, relaxed\" is no single point, but has each structure converged again in HSE06. At each charge DFT relaxed starting structures about the site, and for a full shell that stayed there a learned potential proposed more. The lowest form at the site was taken, which needn't be the lowest in the cell. Where hops were searched, it then settled, step by step, into any lower minimum that it reaches with its electrons kept, either over less than 0.2 eV or, if that minimum is no hop away, by a way no higher than its lowest hop. Values are for the settled form unless they say otherwise. A vacancy lies at that O site of the perfect film which is left over when all O are matched to those by the least movement, so it can move while trapped electrons stay on some of the same metals. An ionised one often settles at another site, and its main level then includes that move. Annealing, which wasn't done, would let an ionised one find lower sites and the glass close up further about it, and so raise its levels. A formation energy has the Fermi level at the conduction edge, counts O from ½O₂ and H from ½H₂ at rest, and has Kumagai and Oba's correction for a charge's images. A level (q/q′) is the Fermi level at which those charges tie. Levels are counted from the same method's conduction edge in the perfect cell, with its atoms at rest, so a negative one is in the gap and a positive one in the band. That edge is at Γ, from a 2×2×2 mesh. Electrons that spread over more than a quarter of the atoms are the band's, and give no value. Atoms' shares and charges, lengths and harmonic wavenumbers are r²SCAN's. A free energy adds the ideal gas and three modes for each atom that comes or goes, and no other change in the film's vibrations or edges. To see whether the glass itself had relaxed, each full shell's form was undone, with any missing O put back in the best of up to 25 holes. A form one hop away wasn't, and may include such a gain. It's the end of one of the lowest few hops, and others may end lower. In, Ga and Zn count as bonded to O within 2.65, 2.35 and 2.5 Å, and to H within 2.45, 2.2 and 2.25. A bond to O is broken or made if it passes that by 0.15 Å on both sides. Coordinates are in Å from the O, the vacant site, the H or the middle of two H.", "film's_making": "The film is modelled by 8 cubic, periodic and stoichiometric cells of 168 atoms, with no surface and no hydrogen of their own. A learned potential cooled each from a melt, at 10 K/ps from 1,900 to 700 K, in a swollen box that it then released, which left it less dense, with wider voids. r²SCAN relaxed the cells to zero pressure, though a cube keeps a shear stress of about 1 GPa, and aged them: it put a vacancy (neutral, and +2) or a proton at each O, or a hydride beside each metal atom, relaxed, undid that and relaxed again, and kept any form that was over 0.04 eV lower with no O–O or metal–metal bond. A wider search can still find lower ones. A sputtered or ALD film isn't made so, and its structure may differ.", "known_errors": "At 34 sites r²SCAN's search was repeated with twice the effort and another seed. Of their 60 forms, 49 kept their energy within 0.05 eV. Seven came out lower, by up to 0.4 eV (about 30% of r²SCAN's gap), and four higher, by up to 0.75. Forms in five compositions were relaxed again in cells eight times as large, in r²SCAN at the lower cutoff and with no new search. Some bare vacancies then gave their electrons to the band, and fell by 0.4 to 1.5 eV (30% of r²SCAN's gap or more), so the small cell can hold forms that a film wouldn't. They were all three neutral ones whose filled level lay within 0.3 eV of the conduction edge, three of 13 from there to 0.7, and seven of nine at +1 within 0.6, but none of 13 deeper forms. With electrons kept at the defect, 39 levels moved by 0.05 eV (root mean square; 4% of that gap), and 81 formation energies by 0.06, but 20 others, in which more than five atoms move over 0.5 Å, by 0.18 (15%). At the same structures, 16 r²SCAN levels differed in VASP by 0.04 eV, and 40 formation energies by 0.07 (root mean squares; 3 and 5% of the gap). From each method's conduction edge, 29 levels lay on average 0.57 eV higher in r²SCAN than in the RPA with G₀W₀'s edge, and 0.40 higher in HSE06 (19 and 14% of G₀W₀'s gap). DD-PBE0's and HISS's differed from the RPA's by 2 and 5% of it (root mean squares), though their gaps are 17% wider. Where the ionised vacancy barely stays at its site, how far it settles depends on the search. ", "lab_check": "We found no measured thermodynamic level or formation energy of this defect in an amorphous film, so those and their trends with composition are unchecked. In crystalline ZnO, each method makes the vacancy deep, with no stable +1 charge, as is observed. Its filled level's depth there was 32% (1.0 eV) less than its absorption peak's energy in HSE06, which misses our bar of 0.8 eV, and 9 to 11% less in DD-PBE0 and HISS. With no bar set, 53 neutral vacancies' filled levels in amorphous InGaZnO₄ were compared with the mean optical depths of states in two sorts of transistor, which were put down to vacancies only by comparison with DFT. On average HSE06's were 17 and 31% too shallow, DD-PBE0's 36 and 13% too deep, and HISS's within 15%. HSE06's gap of amorphous InGaZnO₄ is 21% under measured ones, and DD-PBE0's and HISS's are 8 to 9% over.", "cell": {"atoms": "In24 Ga24 Zn24 O96", "side_Å": 13.98, "film's_density_g/cm³": 4.75}, "site": "cell 8, site 152 (In2Zn), an O that was chosen at random, apart from its cell's others", "that_O_in_the_perfect_film": {"its_metals_(and_how_many_O_each_has)": "Zn at 1.87 Å (3 O), In at 2.08 Å (4 O), In at 2.24 Å (6 O)", "Bader_charge_e": -1.26, "electron's_potential_energy_over_the_mean_at_O_eV": 0.08, "atoms_within_3.5_Å_xyz": "O 0.00 0.00 0.00; Zn -0.40 -0.13 1.82; In 2.02 0.05 -0.50; In -1.51 1.63 -0.30; O -2.24 0.65 1.68; O 1.52 0.09 -2.53; O 2.48 1.62 0.75; Ga -0.25 0.02 -3.07; O -0.18 3.16 0.33; O -1.25 1.52 -2.51; O -3.22 0.29 -0.77"}, "cell's_gap_eV": {"r²SCAN": 1.48, "HSE06": 2.58, "DD-PBE0": 4.12, "HISS": 3.45, "HSE06, relaxed": 2.63}, "calculated_static_permittivity_in_the_correction": 8.0, "charges": [{"charge": "+2", "starting_structures": "25, of which 3 went to another place or bonding", "film's_change": {"furthest_move": "O by 1.71 Å", "move_over_0.5_Å": "3 O, 2 Zn and 1 In", "bonds_broken": "1 Ga–O and 1 Zn–O", "bonds_made": "2 In–O, 1 Ga–O and 1 Zn–O"}, "atoms_within_3.5_Å_xyz": "O -2.00 0.56 1.17; In -1.69 1.81 -0.49; Zn -0.91 -0.16 2.39; In 2.53 0.20 -0.85; O 1.43 0.07 -2.52; O 2.42 1.55 0.71; O -1.17 1.33 -2.46; O -0.23 3.14 0.32; Ga -0.42 -0.35 -3.21", "formation_energy_eV": {"r²SCAN": 4.3, "HSE06": 4.6, "DD-PBE0": 5.95, "HISS": 5.57}, "of_which_the_images'_correction_in_r²SCAN_eV": 0.51, "a_lower_form_one_hop_away": {"hop": "the vacancy moves", "barrier_in_r²SCAN_eV": 0.37, "formation_energy_eV": {"r²SCAN": 3.08, "HSE06": 3.25, "DD-PBE0": 4.55, "HISS": 4.08, "HSE06, relaxed": 3.3}}}, {"charge": "+1", "starting_structures": "2, of which 1 gave electrons to the conduction band", "trapped_electrons": {"of_the_highest_filled_level": "In with 3 O has 44% (and gains 0.55 e), Zn with 3 O has 4% (and gains 0.02 e)", "closest_of_those_metals": "In–Zn at 3.99 Å, against 3.35 in the perfect film"}, "film's_change": {"furthest_move": "Zn by 0.68 Å", "move_over_0.5_Å": "2 Zn and 1 O", "bonds_broken": "1 Zn–O", "bonds_made": "1 Zn–O"}, "trapped_electrons'_Kohn–Sham_level_eV": {"r²SCAN": -1.13, "HSE06": -1.65, "DD-PBE0": -2.96, "HISS": -2.14, "HSE06, relaxed": -1.67}, "formation_energy_eV": {"r²SCAN": 4.1, "HSE06": 4.16, "DD-PBE0": 4.9, "HISS": 4.84, "HSE06, relaxed": 4.19}, "of_which_the_images'_correction_in_r²SCAN_eV": 0.15}, {"charge": "0", "starting_structures": "34", "trapped_electrons": {"of_the_highest_filled_level": "In with 3 O has 14% (and gains 0.66 e), Zn with 2 O has 13% (and gains 0.47 e)", "closest_of_those_metals": "In–Zn at 2.64 Å, against 3.35 in the perfect film"}, "film's_change": {"furthest_move": "In by 0.42 Å"}, "atoms_within_3.5_Å_xyz": "Zn -0.08 -0.22 1.59; In 1.85 -0.21 -0.21; In -1.69 1.76 -0.30; O -1.94 0.49 1.49; O 1.49 0.04 -2.37; O 2.41 1.67 0.60; Ga -0.24 0.01 -3.01; O -1.26 1.49 -2.41; O -0.27 3.17 0.36; O -3.29 0.32 -0.78; O 0.23 0.02 3.45", "trapped_electrons'_Kohn–Sham_level_eV": {"r²SCAN": -1.41, "HSE06": -2.15, "DD-PBE0": -3.48, "HISS": -2.69, "HSE06, relaxed": -2.15}, "formation_energy_eV": {"r²SCAN": 3.04, "HSE06": 2.79, "DD-PBE0": 2.89, "HISS": 3.1, "HSE06, relaxed": 2.78}}], "level_(+2/0)_from_the_conduction_edge_eV": {"r²SCAN": -0.63, "HSE06": -0.9, "DD-PBE0": -1.53, "HISS": -1.23}, "that_level_with_the_lower_forms_one_hop_away_eV": {"r²SCAN": -0.02, "HSE06": -0.23, "DD-PBE0": -0.83, "HISS": -0.49, "HSE06, relaxed": -0.26}, "stable_charge_at_the_conduction_edge,_before_any_hop": {"r²SCAN": "0", "HSE06": "0", "DD-PBE0": "0", "HISS": "0"}, "those_methods_agree_on_it": true, "levels_with_every_charge_at_the_chosen_site_eV": {"(+2/+1)": {"r²SCAN": -0.2, "HSE06": -0.44, "DD-PBE0": -1.05, "HISS": -0.73}, "(+1/0)": {"r²SCAN": -1.05, "HSE06": -1.37, "DD-PBE0": -2.01, "HISS": -1.73, "HSE06, relaxed": -1.41}}, "correlation_energy_U_there,_the_second_electron's_level_less_the_first's_eV": {"r²SCAN": -0.85, "HSE06": -0.93, "DD-PBE0": -0.96, "HISS": -1.0}, "repeats": [{"method": "r²SCAN in VASP 6.6.1, with its usual PAW potentials (In_d, Ga_d, Zn, O and H), at 600 eV and at the same k-point and structures. Where a filled level lies within 0.5 eV of the conduction edge, the lower of a singlet and a triplet is taken. A charged cell's PBEsol start warns of BRMIX, as it begins from neutral atoms. The gases, the alignment, the gap and the edge are VASP's own, the last two from a run at Γ alone.", "cell's_gap_eV": 1.43, "formation_energy_by_charge_eV": {"+2": 4.37, "0": 3.07}, "level_(+2/0)_from_the_conduction_edge_eV": -0.65}], "notes": ["At charge +2, relaxing in HSE06 led to another structure, with a move of 0.6 Å, so that has no value.", "At charge +2, the film doesn't go back once the defect is undone, but in r²SCAN stays 0.12 eV over where it began."], "note_on_the_runs": "A run of rough relaxations has up to four, with the time of all and the steps of the longest.", "run_times": ["rough r²SCAN relaxations of a search, in our DFT code, 34 runs (167 to 168 atoms): 61 to 1,145 s each on 8 vCPUs (AMD EPYC).", "relaxations with a learned potential, and not DFT, 2 runs (167 atoms): 7 to 8 s each on one shared H100.", "r²SCAN relaxation and single point, in our DFT code, 5 runs (167 to 168 atoms): 220 to 684 s each on 8 vCPUs (AMD EPYC).", "single points in HSE06, DD-PBE0, HISS, with the search for lower states, in our DFT code, 4 runs (167 to 168 atoms): 46 to 145 s each on one H200.", "HSE06 relaxation and single point, in our DFT code, 4 runs (167 to 168 atoms): 23 to 66 s each on one H200.", "the molecule O₂ in each method, in our DFT code (2 atoms): 75 s on one H200.", "r²SCAN force constants by finite differences, in our DFT code (168 atoms): 294 s on 8 vCPUs (AMD EPYC).", "single points in r²SCAN, HSE06, DD-PBE0, HISS, with the search for lower states, in our DFT code (168 atoms): 151 s on one H200.", "single points in HSE06, with the search for lower states, in our DFT code (168 atoms): 49 s on one H200."]}